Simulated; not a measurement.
{"formula": "CuZrF6·4H2O", "space_group": "P2_1/c", "property": "magnetic ground state among collinear orders", "method": {"name": "r²SCAN+rVV10", "program": "dft", "known_error": "On insulators without a U in our tests, it told rightly whether a magnet has a net moment or is an antiferromagnet in 124 of 135, missed measured ordered moments by 0.4 μB on average, and gave an order to 9 of 22 that really have none. Its competing phases and elements may have used one too. Put on one zero, their energies agreed within 0.13 meV per atom in nine of ten, but about one magnetic run in fifty ended in another state."}, "notes": ["The moments are spins alone, and a site's is that within a sphere whose radius is about 0.4 of its atom's shortest bond.", "Without a U, the gap in r²SCAN+rVV10 of a compound with moments on an open d shell can be several times too narrow."], "caution": "Some of these results are doubtful; see the notes after them.", "structure": {"cell": {"a": 5.457, "b": 9.867, "c": 7.473, "beta": 104.26}, "sites": [["Cu", "2a", 0, 0, 0], ["Zr", "2d", 0.5, 0, 0.5], ["O", "4e", 0.1179, 0.1596, 0.8887], ["O", "4e", 0.2491, 0.6214, 0.4302], ["H", "4e", 0.2139, 0.22, 0.9843], ["H", "4e", 0.2214, 0.1485, 0.7995], ["H", "4e", 0.2252, 0.6322, 0.2968], ["H", "4e", 0.238, 0.7125, 0.4796], ["F", "4e", 0.2574, 0.0617, 0.2704], ["F", "4e", 0.2375, 0.6245, 0.0626], ["F", "4e", 0.3825, 0.1553, 0.6363]], "relaxed_in": "r²SCAN+rVV10", "starting_structure": "a calculated one from the Materials Project"}, "values": {"magnetic_order": "ferromagnetic", "kind_of_order_is_decided_in_this_method": false, "net_moment_μB_per_formula_unit": 1.0, "magnetisation_T": 0.06, "site_moments_μB": {"Cu": 0.75}}, "ground_state": {"method": "r²SCAN+rVV10", "program": "dft", "energy_above_hull_meV_per_atom": 8}, "notes_on_the_results": {"notes": ["The lowest orders that were compared lie within 1 meV per magnetic atom of each other, so in this method the crystal would order only below about 10 K, if at all, unless other pairs of spins couple more strongly.", "The magnetic order is undecided, since the lowest states are too close to rank with confidence. One of them has opposed spins and no net moment, and the values are for another.", "This is the lowest state found from 14 collinear starts. The gap depends on the order: in r²SCAN+rVV10 and on the same k-points, another state, with opposed spins and no net moment, has a gap that is 0.08 eV wider."]}}